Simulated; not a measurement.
{"series": "Trapped holes in amorphous In–Ga–Zn oxides with In:Ga = 1:2", "what_changes": "Zn's share of the cations, and the rate of cooling where the members' names differ in it", "about": "These values are gathered from the members' own records, and the series may have further members that aren't given here. A pair of members is compared in the methods that have both. The methods disagree on it if two put it in opposite orders, each by more than any stated margin, and it's otherwise too close to tell if one is within that margin. Signs are counted likewise. A percentage is null where the mean size is within the margin. Agreement between methods doesn't show that they're right.", "quantities": [{"quantity": "the mean over sites of the level (+2/0) from the conduction edge, in eV", "methods_and_checks": ["Plane-wave PAW DFT in our DFT code, in periodic amorphous cells of about 72 metal atoms that a learned potential quenched and r²SCAN relaxed. r²SCAN found the structures, and the hybrids are single points there. DD-PBE0 has 1/ε∞ of exact exchange, and HISS is a double range-separated hybrid. Each site is an O that was chosen for having the largest share of its cell's highest filled level in r²SCAN. \"HSE06, relaxed\" is no single point, but has each structure converged again in HSE06. At each charge DFT relaxed starting structures about the site. Where a first round of those gave a form of the wanted sort, with an even number of electrons, a learned potential proposed more. The lowest form of that sort was taken, which needn't be the lowest in the cell. Where hops were searched, it then settled, step by step, into any lower minimum that it reaches with its charge kept, either over less than 0.2 eV or, if that minimum is no hop away, by a way no higher than its lowest hop. The film wasn't annealed about it. No atom comes or goes, and charge 0 is the perfect film. At +2 two O are bonded, as a peroxide. The first starts lay within about 3.5 Å of the chosen O, and were followed wherever they relaxed to. At +1 one hole is trapped, within 4.2 Å of the chosen O, and may lie on other atoms. A single hole counts as trapped if two atoms have at least 0.45 of its spin in r²SCAN, by Hirshfeld's moments. r²SCAN tends to spread a hole, and to distort the film too little about it. It may find none where a hybrid would, and the hybrids' single points may bind one too weakly. That, or a missed form, would make the correlation energy U too low. So a hole was also relaxed in HSE06 directly, with the metals pushed back from one O near the defect, and the spin set there. It began from r²SCAN's lowest minimum, or from the form with no hole, and r²SCAN's starts may include its result. In \"HSE06, relaxed\", levels and comparisons between sites take the lower of the two forms, unless that hole went over 4.2 Å away. Where it's over 0.1 eV the lower, those comparisons leave out the other methods' values that involve this charge, as a film's means always do. They leave out those values in every method where HSE06's hole didn't stay at the defect, and r²SCAN's lies over 0.2 eV above one that spread or went elsewhere. A formation energy has the Fermi level at the same method's conduction edge and has Kumagai and Oba's correction for a charge's images. A level (q/q′) is the Fermi level at which those charges' lowest forms tie. Unless they say otherwise, levels are counted from the same method's conduction edge in the perfect cell, with its atoms at rest, so a positive one is in the band. The valence edge is that cell's highest filled level, and a level under it means that the holes would rather be in the band. Two charges' forms may lie at different places, and what is calculated from both then includes the energy of that move. A site that has no such form, as one that traps nothing, has no value. Two sites that lead to one form count once. The methods share their sites, so they can agree on a difference that is only the sites' scatter. At 30 sites of ten such defects in three compositions, r²SCAN's search was repeated with up to twice the starts and other random shakes. Of their 55 forms, 51 kept their energy within 0.05 eV. The other four differed by 0.3 to 0.5 eV (20 to 35% of r²SCAN's mean gap), two each way, so a search can miss a lower form. In cells four times as large, relaxed again in r²SCAN at the lower cutoff and with no new search, 55 formation energies moved by 0.13 eV, and 39 levels by 0.12 (root mean squares; both about 9% of that gap). Those of charged added O, of two holes and of two trapped electrons moved by up to 0.5. One lone hole spread further there. At the same structures, 16 r²SCAN levels differed in VASP by 0.04 eV, and 47 formation energies by 0.08 (root mean squares; 3 and 6% of that gap). From each method's conduction edge, 27 two-electron levels of added O, and of N, F or Cl in an O's place, lay on average 0.60 eV higher in r²SCAN than in the RPA with G₀W₀'s edge, and 0.42 higher in HSE06 (20 and 14% of G₀W₀'s gap). DD-PBE0's and HISS's differed from the RPA's by 2 and 4% of it (root mean squares). No energy or level of this defect in an amorphous film was compared with a measurement, so those and their trends with composition are unchecked. We found no sound measured energy of a peroxide of In, Ga or Zn. In crystals, the enthalpies of making Li₂O₂, SrO₂ and BaO₂ from their metals' oxides and O₂ were compared with measured ones, at 298 K and with r²SCAN's harmonic modes. HSE06's were too high by 0.29 eV for each added O (a root mean square; 49% of their size), which misses our bar of 0.2 eV, DD-PBE0's by 49%, HISS's by 41% and r²SCAN's by 27%. HSE06's changes between metals were off by 17% of the measured changes, within our bar of 50%. In crystalline β-Ga₂O₃ a spin resonance is put down to a hole that traps itself on one O, though that is disputed. r²SCAN's search found none there, which is a miss. HSE06's direct relaxation was added after that, and so doesn't count, but traps one, with its level 0.14 eV (3% of the gap) over the valence edge. HSE06's gap of amorphous InGaZnO₄ is 21% under measured ones, and DD-PBE0's and HISS's are 8 to 9% over."], "members": [{"member": "In:Ga:Zn = 1:2:0, cooled at 10 K/ps", "note": "Over 8 of 8 sites, with a standard error of about 0.07.", "r²SCAN": -1.58, "HSE06": -1.77, "DD-PBE0": -2.22, "HISS": -2.23, "HSE06, relaxed": -1.79}, {"member": "In:Ga:Zn = 1:2:1, cooled at 10 K/ps", "note": "Over 8 of 8 sites, with a standard error of about 0.08.", "r²SCAN": -1.59, "HSE06": -1.8, "DD-PBE0": -2.27, "HISS": -2.28, "HSE06, relaxed": -1.82}], "agreement": {"margin": 0.12, "all methods": {"on_each_member's_sign": {"agree": 2, "disagree": 0}, "on_each_pair's_order": {"agree": 0, "disagree": 0, "too_close_to_tell": 1}}, "HSE06 against r²SCAN": {"on_each_member's_sign": {"agree": 2, "disagree": 0}, "on_each_pair's_order": {"agree": 0, "disagree": 0, "too_close_to_tell": 1}, "mean_difference": -0.2, "mean_absolute_difference_as_percent_of_the_mean_size": 12.6, "mean_absolute_difference_in_changes_between_members_as_percent_of_their_mean_size": null}, "DD-PBE0 against r²SCAN": {"on_each_member's_sign": {"agree": 2, "disagree": 0}, "on_each_pair's_order": {"agree": 0, "disagree": 0, "too_close_to_tell": 1}, "mean_difference": -0.66, "mean_absolute_difference_as_percent_of_the_mean_size": 41.6, "mean_absolute_difference_in_changes_between_members_as_percent_of_their_mean_size": null}, "HISS against r²SCAN": {"on_each_member's_sign": {"agree": 2, "disagree": 0}, "on_each_pair's_order": {"agree": 0, "disagree": 0, "too_close_to_tell": 1}, "mean_difference": -0.67, "mean_absolute_difference_as_percent_of_the_mean_size": 42.3, "mean_absolute_difference_in_changes_between_members_as_percent_of_their_mean_size": null}, "HSE06, relaxed against r²SCAN": {"on_each_member's_sign": {"agree": 2, "disagree": 0}, "on_each_pair's_order": {"agree": 0, "disagree": 0, "too_close_to_tell": 1}, "mean_difference": -0.22, "mean_absolute_difference_as_percent_of_the_mean_size": 13.9, "mean_absolute_difference_in_changes_between_members_as_percent_of_their_mean_size": null}}}, {"quantity": "the mean over sites of the level (+2/+1) from the conduction edge, in eV", "methods_and_checks": ["Plane-wave PAW DFT in our DFT code, in periodic amorphous cells of about 72 metal atoms that a learned potential quenched and r²SCAN relaxed. r²SCAN found the structures, and the hybrids are single points there. DD-PBE0 has 1/ε∞ of exact exchange, and HISS is a double range-separated hybrid. Each site is an O that was chosen for having the largest share of its cell's highest filled level in r²SCAN. \"HSE06, relaxed\" is no single point, but has each structure converged again in HSE06. At each charge DFT relaxed starting structures about the site. Where a first round of those gave a form of the wanted sort, with an even number of electrons, a learned potential proposed more. The lowest form of that sort was taken, which needn't be the lowest in the cell. Where hops were searched, it then settled, step by step, into any lower minimum that it reaches with its charge kept, either over less than 0.2 eV or, if that minimum is no hop away, by a way no higher than its lowest hop. The film wasn't annealed about it. No atom comes or goes, and charge 0 is the perfect film. At +2 two O are bonded, as a peroxide. The first starts lay within about 3.5 Å of the chosen O, and were followed wherever they relaxed to. At +1 one hole is trapped, within 4.2 Å of the chosen O, and may lie on other atoms. A single hole counts as trapped if two atoms have at least 0.45 of its spin in r²SCAN, by Hirshfeld's moments. r²SCAN tends to spread a hole, and to distort the film too little about it. It may find none where a hybrid would, and the hybrids' single points may bind one too weakly. That, or a missed form, would make the correlation energy U too low. So a hole was also relaxed in HSE06 directly, with the metals pushed back from one O near the defect, and the spin set there. It began from r²SCAN's lowest minimum, or from the form with no hole, and r²SCAN's starts may include its result. In \"HSE06, relaxed\", levels and comparisons between sites take the lower of the two forms, unless that hole went over 4.2 Å away. Where it's over 0.1 eV the lower, those comparisons leave out the other methods' values that involve this charge, as a film's means always do. They leave out those values in every method where HSE06's hole didn't stay at the defect, and r²SCAN's lies over 0.2 eV above one that spread or went elsewhere. A formation energy has the Fermi level at the same method's conduction edge and has Kumagai and Oba's correction for a charge's images. A level (q/q′) is the Fermi level at which those charges' lowest forms tie. Unless they say otherwise, levels are counted from the same method's conduction edge in the perfect cell, with its atoms at rest, so a positive one is in the band. The valence edge is that cell's highest filled level, and a level under it means that the holes would rather be in the band. Two charges' forms may lie at different places, and what is calculated from both then includes the energy of that move. A site that has no such form, as one that traps nothing, has no value. Two sites that lead to one form count once. The methods share their sites, so they can agree on a difference that is only the sites' scatter. At 30 sites of ten such defects in three compositions, r²SCAN's search was repeated with up to twice the starts and other random shakes. Of their 55 forms, 51 kept their energy within 0.05 eV. The other four differed by 0.3 to 0.5 eV (20 to 35% of r²SCAN's mean gap), two each way, so a search can miss a lower form. In cells four times as large, relaxed again in r²SCAN at the lower cutoff and with no new search, 55 formation energies moved by 0.13 eV, and 39 levels by 0.12 (root mean squares; both about 9% of that gap). Those of charged added O, of two holes and of two trapped electrons moved by up to 0.5. One lone hole spread further there. At the same structures, 16 r²SCAN levels differed in VASP by 0.04 eV, and 47 formation energies by 0.08 (root mean squares; 3 and 6% of that gap). From each method's conduction edge, 27 two-electron levels of added O, and of N, F or Cl in an O's place, lay on average 0.60 eV higher in r²SCAN than in the RPA with G₀W₀'s edge, and 0.42 higher in HSE06 (20 and 14% of G₀W₀'s gap). DD-PBE0's and HISS's differed from the RPA's by 2 and 4% of it (root mean squares). No energy or level of this defect in an amorphous film was compared with a measurement, so those and their trends with composition are unchecked. We found no sound measured energy of a peroxide of In, Ga or Zn. In crystals, the enthalpies of making Li₂O₂, SrO₂ and BaO₂ from their metals' oxides and O₂ were compared with measured ones, at 298 K and with r²SCAN's harmonic modes. HSE06's were too high by 0.29 eV for each added O (a root mean square; 49% of their size), which misses our bar of 0.2 eV, DD-PBE0's by 49%, HISS's by 41% and r²SCAN's by 27%. HSE06's changes between metals were off by 17% of the measured changes, within our bar of 50%. In crystalline β-Ga₂O₃ a spin resonance is put down to a hole that traps itself on one O, though that is disputed. r²SCAN's search found none there, which is a miss. HSE06's direct relaxation was added after that, and so doesn't count, but traps one, with its level 0.14 eV (3% of the gap) over the valence edge. HSE06's gap of amorphous InGaZnO₄ is 21% under measured ones, and DD-PBE0's and HISS's are 8 to 9% over."], "members": [{"member": "In:Ga:Zn = 1:2:0, cooled at 10 K/ps", "note": "Over 8 of 8 sites, with a standard error of about 0.07.", "HSE06, relaxed": -1.39}, {"member": "In:Ga:Zn = 1:2:1, cooled at 10 K/ps", "note": "Over 8 of 8 sites, with a standard error of about 0.09.", "HSE06, relaxed": -1.42}]}, {"quantity": "the mean over sites of the level (+1/0) from the conduction edge, in eV", "methods_and_checks": ["Plane-wave PAW DFT in our DFT code, in periodic amorphous cells of about 72 metal atoms that a learned potential quenched and r²SCAN relaxed. r²SCAN found the structures, and the hybrids are single points there. DD-PBE0 has 1/ε∞ of exact exchange, and HISS is a double range-separated hybrid. Each site is an O that was chosen for having the largest share of its cell's highest filled level in r²SCAN. \"HSE06, relaxed\" is no single point, but has each structure converged again in HSE06. At each charge DFT relaxed starting structures about the site. Where a first round of those gave a form of the wanted sort, with an even number of electrons, a learned potential proposed more. The lowest form of that sort was taken, which needn't be the lowest in the cell. Where hops were searched, it then settled, step by step, into any lower minimum that it reaches with its charge kept, either over less than 0.2 eV or, if that minimum is no hop away, by a way no higher than its lowest hop. The film wasn't annealed about it. No atom comes or goes, and charge 0 is the perfect film. At +2 two O are bonded, as a peroxide. The first starts lay within about 3.5 Å of the chosen O, and were followed wherever they relaxed to. At +1 one hole is trapped, within 4.2 Å of the chosen O, and may lie on other atoms. A single hole counts as trapped if two atoms have at least 0.45 of its spin in r²SCAN, by Hirshfeld's moments. r²SCAN tends to spread a hole, and to distort the film too little about it. It may find none where a hybrid would, and the hybrids' single points may bind one too weakly. That, or a missed form, would make the correlation energy U too low. So a hole was also relaxed in HSE06 directly, with the metals pushed back from one O near the defect, and the spin set there. It began from r²SCAN's lowest minimum, or from the form with no hole, and r²SCAN's starts may include its result. In \"HSE06, relaxed\", levels and comparisons between sites take the lower of the two forms, unless that hole went over 4.2 Å away. Where it's over 0.1 eV the lower, those comparisons leave out the other methods' values that involve this charge, as a film's means always do. They leave out those values in every method where HSE06's hole didn't stay at the defect, and r²SCAN's lies over 0.2 eV above one that spread or went elsewhere. A formation energy has the Fermi level at the same method's conduction edge and has Kumagai and Oba's correction for a charge's images. A level (q/q′) is the Fermi level at which those charges' lowest forms tie. Unless they say otherwise, levels are counted from the same method's conduction edge in the perfect cell, with its atoms at rest, so a positive one is in the band. The valence edge is that cell's highest filled level, and a level under it means that the holes would rather be in the band. Two charges' forms may lie at different places, and what is calculated from both then includes the energy of that move. A site that has no such form, as one that traps nothing, has no value. Two sites that lead to one form count once. The methods share their sites, so they can agree on a difference that is only the sites' scatter. At 30 sites of ten such defects in three compositions, r²SCAN's search was repeated with up to twice the starts and other random shakes. Of their 55 forms, 51 kept their energy within 0.05 eV. The other four differed by 0.3 to 0.5 eV (20 to 35% of r²SCAN's mean gap), two each way, so a search can miss a lower form. In cells four times as large, relaxed again in r²SCAN at the lower cutoff and with no new search, 55 formation energies moved by 0.13 eV, and 39 levels by 0.12 (root mean squares; both about 9% of that gap). Those of charged added O, of two holes and of two trapped electrons moved by up to 0.5. One lone hole spread further there. At the same structures, 16 r²SCAN levels differed in VASP by 0.04 eV, and 47 formation energies by 0.08 (root mean squares; 3 and 6% of that gap). From each method's conduction edge, 27 two-electron levels of added O, and of N, F or Cl in an O's place, lay on average 0.60 eV higher in r²SCAN than in the RPA with G₀W₀'s edge, and 0.42 higher in HSE06 (20 and 14% of G₀W₀'s gap). DD-PBE0's and HISS's differed from the RPA's by 2 and 4% of it (root mean squares). No energy or level of this defect in an amorphous film was compared with a measurement, so those and their trends with composition are unchecked. We found no sound measured energy of a peroxide of In, Ga or Zn. In crystals, the enthalpies of making Li₂O₂, SrO₂ and BaO₂ from their metals' oxides and O₂ were compared with measured ones, at 298 K and with r²SCAN's harmonic modes. HSE06's were too high by 0.29 eV for each added O (a root mean square; 49% of their size), which misses our bar of 0.2 eV, DD-PBE0's by 49%, HISS's by 41% and r²SCAN's by 27%. HSE06's changes between metals were off by 17% of the measured changes, within our bar of 50%. In crystalline β-Ga₂O₃ a spin resonance is put down to a hole that traps itself on one O, though that is disputed. r²SCAN's search found none there, which is a miss. HSE06's direct relaxation was added after that, and so doesn't count, but traps one, with its level 0.14 eV (3% of the gap) over the valence edge. HSE06's gap of amorphous InGaZnO₄ is 21% under measured ones, and DD-PBE0's and HISS's are 8 to 9% over."], "members": [{"member": "In:Ga:Zn = 1:2:0, cooled at 10 K/ps", "note": "Over 8 of 8 sites, with a standard error of about 0.08.", "HSE06, relaxed": -2.19}, {"member": "In:Ga:Zn = 1:2:1, cooled at 10 K/ps", "note": "Over 8 of 8 sites, with a standard error of about 0.09.", "HSE06, relaxed": -2.22}]}, {"quantity": "the mean over sites of the level (+2/0) over the valence edge, in eV", "methods_and_checks": ["Plane-wave PAW DFT in our DFT code, in periodic amorphous cells of about 72 metal atoms that a learned potential quenched and r²SCAN relaxed. r²SCAN found the structures, and the hybrids are single points there. DD-PBE0 has 1/ε∞ of exact exchange, and HISS is a double range-separated hybrid. Each site is an O that was chosen for having the largest share of its cell's highest filled level in r²SCAN. \"HSE06, relaxed\" is no single point, but has each structure converged again in HSE06. At each charge DFT relaxed starting structures about the site. Where a first round of those gave a form of the wanted sort, with an even number of electrons, a learned potential proposed more. The lowest form of that sort was taken, which needn't be the lowest in the cell. Where hops were searched, it then settled, step by step, into any lower minimum that it reaches with its charge kept, either over less than 0.2 eV or, if that minimum is no hop away, by a way no higher than its lowest hop. The film wasn't annealed about it. No atom comes or goes, and charge 0 is the perfect film. At +2 two O are bonded, as a peroxide. The first starts lay within about 3.5 Å of the chosen O, and were followed wherever they relaxed to. At +1 one hole is trapped, within 4.2 Å of the chosen O, and may lie on other atoms. A single hole counts as trapped if two atoms have at least 0.45 of its spin in r²SCAN, by Hirshfeld's moments. r²SCAN tends to spread a hole, and to distort the film too little about it. It may find none where a hybrid would, and the hybrids' single points may bind one too weakly. That, or a missed form, would make the correlation energy U too low. So a hole was also relaxed in HSE06 directly, with the metals pushed back from one O near the defect, and the spin set there. It began from r²SCAN's lowest minimum, or from the form with no hole, and r²SCAN's starts may include its result. In \"HSE06, relaxed\", levels and comparisons between sites take the lower of the two forms, unless that hole went over 4.2 Å away. Where it's over 0.1 eV the lower, those comparisons leave out the other methods' values that involve this charge, as a film's means always do. They leave out those values in every method where HSE06's hole didn't stay at the defect, and r²SCAN's lies over 0.2 eV above one that spread or went elsewhere. A formation energy has the Fermi level at the same method's conduction edge and has Kumagai and Oba's correction for a charge's images. A level (q/q′) is the Fermi level at which those charges' lowest forms tie. Unless they say otherwise, levels are counted from the same method's conduction edge in the perfect cell, with its atoms at rest, so a positive one is in the band. The valence edge is that cell's highest filled level, and a level under it means that the holes would rather be in the band. Two charges' forms may lie at different places, and what is calculated from both then includes the energy of that move. A site that has no such form, as one that traps nothing, has no value. Two sites that lead to one form count once. The methods share their sites, so they can agree on a difference that is only the sites' scatter. At 30 sites of ten such defects in three compositions, r²SCAN's search was repeated with up to twice the starts and other random shakes. Of their 55 forms, 51 kept their energy within 0.05 eV. The other four differed by 0.3 to 0.5 eV (20 to 35% of r²SCAN's mean gap), two each way, so a search can miss a lower form. In cells four times as large, relaxed again in r²SCAN at the lower cutoff and with no new search, 55 formation energies moved by 0.13 eV, and 39 levels by 0.12 (root mean squares; both about 9% of that gap). Those of charged added O, of two holes and of two trapped electrons moved by up to 0.5. One lone hole spread further there. At the same structures, 16 r²SCAN levels differed in VASP by 0.04 eV, and 47 formation energies by 0.08 (root mean squares; 3 and 6% of that gap). From each method's conduction edge, 27 two-electron levels of added O, and of N, F or Cl in an O's place, lay on average 0.60 eV higher in r²SCAN than in the RPA with G₀W₀'s edge, and 0.42 higher in HSE06 (20 and 14% of G₀W₀'s gap). DD-PBE0's and HISS's differed from the RPA's by 2 and 4% of it (root mean squares). No energy or level of this defect in an amorphous film was compared with a measurement, so those and their trends with composition are unchecked. We found no sound measured energy of a peroxide of In, Ga or Zn. In crystals, the enthalpies of making Li₂O₂, SrO₂ and BaO₂ from their metals' oxides and O₂ were compared with measured ones, at 298 K and with r²SCAN's harmonic modes. HSE06's were too high by 0.29 eV for each added O (a root mean square; 49% of their size), which misses our bar of 0.2 eV, DD-PBE0's by 49%, HISS's by 41% and r²SCAN's by 27%. HSE06's changes between metals were off by 17% of the measured changes, within our bar of 50%. In crystalline β-Ga₂O₃ a spin resonance is put down to a hole that traps itself on one O, though that is disputed. r²SCAN's search found none there, which is a miss. HSE06's direct relaxation was added after that, and so doesn't count, but traps one, with its level 0.14 eV (3% of the gap) over the valence edge. HSE06's gap of amorphous InGaZnO₄ is 21% under measured ones, and DD-PBE0's and HISS's are 8 to 9% over."], "members": [{"member": "In:Ga:Zn = 1:2:0, cooled at 10 K/ps", "note": "Over 8 of 8 sites, with a standard error of about 0.05.", "r²SCAN": 0.26, "HSE06": 1.15, "DD-PBE0": 1.73, "HISS": 1.67, "HSE06, relaxed": 1.18}, {"member": "In:Ga:Zn = 1:2:1, cooled at 10 K/ps", "note": "Over 8 of 8 sites, with a standard error of about 0.06.", "r²SCAN": -0.02, "HSE06": 0.92, "DD-PBE0": 1.52, "HISS": 1.38, "HSE06, relaxed": 0.95}], "agreement": {"margin": 0.09, "all methods": {"on_each_member's_sign": {"agree": 1, "disagree": 0, "too_close_to_tell": 1}, "on_each_pair's_order": {"agree": 1, "disagree": 0}}, "HSE06 against r²SCAN": {"on_each_member's_sign": {"agree": 1, "disagree": 0, "too_close_to_tell": 1}, "on_each_pair's_order": {"agree": 1, "disagree": 0}, "mean_difference": 0.915, "mean_absolute_difference_as_percent_of_the_mean_size": 653.6, "mean_absolute_difference_in_changes_between_members_as_percent_of_their_mean_size": 17.9}, "DD-PBE0 against r²SCAN": {"on_each_member's_sign": {"agree": 1, "disagree": 0, "too_close_to_tell": 1}, "on_each_pair's_order": {"agree": 1, "disagree": 0}, "mean_difference": 1.5, "mean_absolute_difference_as_percent_of_the_mean_size": 1075.0, "mean_absolute_difference_in_changes_between_members_as_percent_of_their_mean_size": 25.0}, "HISS against r²SCAN": {"on_each_member's_sign": {"agree": 1, "disagree": 0, "too_close_to_tell": 1}, "on_each_pair's_order": {"agree": 1, "disagree": 0}, "mean_difference": 1.4, "mean_absolute_difference_as_percent_of_the_mean_size": 1003.6, "mean_absolute_difference_in_changes_between_members_as_percent_of_their_mean_size": 3.6}, "HSE06, relaxed against r²SCAN": {"on_each_member's_sign": {"agree": 1, "disagree": 0, "too_close_to_tell": 1}, "on_each_pair's_order": {"agree": 1, "disagree": 0}, "mean_difference": 0.945, "mean_absolute_difference_as_percent_of_the_mean_size": 675.0, "mean_absolute_difference_in_changes_between_members_as_percent_of_their_mean_size": 17.9}}}, {"quantity": "the mean over sites of the level (+2/+1) over the valence edge, in eV", "methods_and_checks": ["Plane-wave PAW DFT in our DFT code, in periodic amorphous cells of about 72 metal atoms that a learned potential quenched and r²SCAN relaxed. r²SCAN found the structures, and the hybrids are single points there. DD-PBE0 has 1/ε∞ of exact exchange, and HISS is a double range-separated hybrid. Each site is an O that was chosen for having the largest share of its cell's highest filled level in r²SCAN. \"HSE06, relaxed\" is no single point, but has each structure converged again in HSE06. At each charge DFT relaxed starting structures about the site. Where a first round of those gave a form of the wanted sort, with an even number of electrons, a learned potential proposed more. The lowest form of that sort was taken, which needn't be the lowest in the cell. Where hops were searched, it then settled, step by step, into any lower minimum that it reaches with its charge kept, either over less than 0.2 eV or, if that minimum is no hop away, by a way no higher than its lowest hop. The film wasn't annealed about it. No atom comes or goes, and charge 0 is the perfect film. At +2 two O are bonded, as a peroxide. The first starts lay within about 3.5 Å of the chosen O, and were followed wherever they relaxed to. At +1 one hole is trapped, within 4.2 Å of the chosen O, and may lie on other atoms. A single hole counts as trapped if two atoms have at least 0.45 of its spin in r²SCAN, by Hirshfeld's moments. r²SCAN tends to spread a hole, and to distort the film too little about it. It may find none where a hybrid would, and the hybrids' single points may bind one too weakly. That, or a missed form, would make the correlation energy U too low. So a hole was also relaxed in HSE06 directly, with the metals pushed back from one O near the defect, and the spin set there. It began from r²SCAN's lowest minimum, or from the form with no hole, and r²SCAN's starts may include its result. In \"HSE06, relaxed\", levels and comparisons between sites take the lower of the two forms, unless that hole went over 4.2 Å away. Where it's over 0.1 eV the lower, those comparisons leave out the other methods' values that involve this charge, as a film's means always do. They leave out those values in every method where HSE06's hole didn't stay at the defect, and r²SCAN's lies over 0.2 eV above one that spread or went elsewhere. A formation energy has the Fermi level at the same method's conduction edge and has Kumagai and Oba's correction for a charge's images. A level (q/q′) is the Fermi level at which those charges' lowest forms tie. Unless they say otherwise, levels are counted from the same method's conduction edge in the perfect cell, with its atoms at rest, so a positive one is in the band. The valence edge is that cell's highest filled level, and a level under it means that the holes would rather be in the band. Two charges' forms may lie at different places, and what is calculated from both then includes the energy of that move. A site that has no such form, as one that traps nothing, has no value. Two sites that lead to one form count once. The methods share their sites, so they can agree on a difference that is only the sites' scatter. At 30 sites of ten such defects in three compositions, r²SCAN's search was repeated with up to twice the starts and other random shakes. Of their 55 forms, 51 kept their energy within 0.05 eV. The other four differed by 0.3 to 0.5 eV (20 to 35% of r²SCAN's mean gap), two each way, so a search can miss a lower form. In cells four times as large, relaxed again in r²SCAN at the lower cutoff and with no new search, 55 formation energies moved by 0.13 eV, and 39 levels by 0.12 (root mean squares; both about 9% of that gap). Those of charged added O, of two holes and of two trapped electrons moved by up to 0.5. One lone hole spread further there. At the same structures, 16 r²SCAN levels differed in VASP by 0.04 eV, and 47 formation energies by 0.08 (root mean squares; 3 and 6% of that gap). From each method's conduction edge, 27 two-electron levels of added O, and of N, F or Cl in an O's place, lay on average 0.60 eV higher in r²SCAN than in the RPA with G₀W₀'s edge, and 0.42 higher in HSE06 (20 and 14% of G₀W₀'s gap). DD-PBE0's and HISS's differed from the RPA's by 2 and 4% of it (root mean squares). No energy or level of this defect in an amorphous film was compared with a measurement, so those and their trends with composition are unchecked. We found no sound measured energy of a peroxide of In, Ga or Zn. In crystals, the enthalpies of making Li₂O₂, SrO₂ and BaO₂ from their metals' oxides and O₂ were compared with measured ones, at 298 K and with r²SCAN's harmonic modes. HSE06's were too high by 0.29 eV for each added O (a root mean square; 49% of their size), which misses our bar of 0.2 eV, DD-PBE0's by 49%, HISS's by 41% and r²SCAN's by 27%. HSE06's changes between metals were off by 17% of the measured changes, within our bar of 50%. In crystalline β-Ga₂O₃ a spin resonance is put down to a hole that traps itself on one O, though that is disputed. r²SCAN's search found none there, which is a miss. HSE06's direct relaxation was added after that, and so doesn't count, but traps one, with its level 0.14 eV (3% of the gap) over the valence edge. HSE06's gap of amorphous InGaZnO₄ is 21% under measured ones, and DD-PBE0's and HISS's are 8 to 9% over."], "members": [{"member": "In:Ga:Zn = 1:2:0, cooled at 10 K/ps", "note": "Over 8 of 8 sites, with a standard error of about 0.07.", "HSE06, relaxed": 1.57}, {"member": "In:Ga:Zn = 1:2:1, cooled at 10 K/ps", "note": "Over 8 of 8 sites, with a standard error of about 0.08.", "HSE06, relaxed": 1.35}]}, {"quantity": "the mean over sites of the level (+1/0) over the valence edge, in eV", "methods_and_checks": ["Plane-wave PAW DFT in our DFT code, in periodic amorphous cells of about 72 metal atoms that a learned potential quenched and r²SCAN relaxed. r²SCAN found the structures, and the hybrids are single points there. DD-PBE0 has 1/ε∞ of exact exchange, and HISS is a double range-separated hybrid. Each site is an O that was chosen for having the largest share of its cell's highest filled level in r²SCAN. \"HSE06, relaxed\" is no single point, but has each structure converged again in HSE06. At each charge DFT relaxed starting structures about the site. Where a first round of those gave a form of the wanted sort, with an even number of electrons, a learned potential proposed more. The lowest form of that sort was taken, which needn't be the lowest in the cell. Where hops were searched, it then settled, step by step, into any lower minimum that it reaches with its charge kept, either over less than 0.2 eV or, if that minimum is no hop away, by a way no higher than its lowest hop. The film wasn't annealed about it. No atom comes or goes, and charge 0 is the perfect film. At +2 two O are bonded, as a peroxide. The first starts lay within about 3.5 Å of the chosen O, and were followed wherever they relaxed to. At +1 one hole is trapped, within 4.2 Å of the chosen O, and may lie on other atoms. A single hole counts as trapped if two atoms have at least 0.45 of its spin in r²SCAN, by Hirshfeld's moments. r²SCAN tends to spread a hole, and to distort the film too little about it. It may find none where a hybrid would, and the hybrids' single points may bind one too weakly. That, or a missed form, would make the correlation energy U too low. So a hole was also relaxed in HSE06 directly, with the metals pushed back from one O near the defect, and the spin set there. It began from r²SCAN's lowest minimum, or from the form with no hole, and r²SCAN's starts may include its result. In \"HSE06, relaxed\", levels and comparisons between sites take the lower of the two forms, unless that hole went over 4.2 Å away. Where it's over 0.1 eV the lower, those comparisons leave out the other methods' values that involve this charge, as a film's means always do. They leave out those values in every method where HSE06's hole didn't stay at the defect, and r²SCAN's lies over 0.2 eV above one that spread or went elsewhere. A formation energy has the Fermi level at the same method's conduction edge and has Kumagai and Oba's correction for a charge's images. A level (q/q′) is the Fermi level at which those charges' lowest forms tie. Unless they say otherwise, levels are counted from the same method's conduction edge in the perfect cell, with its atoms at rest, so a positive one is in the band. The valence edge is that cell's highest filled level, and a level under it means that the holes would rather be in the band. Two charges' forms may lie at different places, and what is calculated from both then includes the energy of that move. A site that has no such form, as one that traps nothing, has no value. Two sites that lead to one form count once. The methods share their sites, so they can agree on a difference that is only the sites' scatter. At 30 sites of ten such defects in three compositions, r²SCAN's search was repeated with up to twice the starts and other random shakes. Of their 55 forms, 51 kept their energy within 0.05 eV. The other four differed by 0.3 to 0.5 eV (20 to 35% of r²SCAN's mean gap), two each way, so a search can miss a lower form. In cells four times as large, relaxed again in r²SCAN at the lower cutoff and with no new search, 55 formation energies moved by 0.13 eV, and 39 levels by 0.12 (root mean squares; both about 9% of that gap). Those of charged added O, of two holes and of two trapped electrons moved by up to 0.5. One lone hole spread further there. At the same structures, 16 r²SCAN levels differed in VASP by 0.04 eV, and 47 formation energies by 0.08 (root mean squares; 3 and 6% of that gap). From each method's conduction edge, 27 two-electron levels of added O, and of N, F or Cl in an O's place, lay on average 0.60 eV higher in r²SCAN than in the RPA with G₀W₀'s edge, and 0.42 higher in HSE06 (20 and 14% of G₀W₀'s gap). DD-PBE0's and HISS's differed from the RPA's by 2 and 4% of it (root mean squares). No energy or level of this defect in an amorphous film was compared with a measurement, so those and their trends with composition are unchecked. We found no sound measured energy of a peroxide of In, Ga or Zn. In crystals, the enthalpies of making Li₂O₂, SrO₂ and BaO₂ from their metals' oxides and O₂ were compared with measured ones, at 298 K and with r²SCAN's harmonic modes. HSE06's were too high by 0.29 eV for each added O (a root mean square; 49% of their size), which misses our bar of 0.2 eV, DD-PBE0's by 49%, HISS's by 41% and r²SCAN's by 27%. HSE06's changes between metals were off by 17% of the measured changes, within our bar of 50%. In crystalline β-Ga₂O₃ a spin resonance is put down to a hole that traps itself on one O, though that is disputed. r²SCAN's search found none there, which is a miss. HSE06's direct relaxation was added after that, and so doesn't count, but traps one, with its level 0.14 eV (3% of the gap) over the valence edge. HSE06's gap of amorphous InGaZnO₄ is 21% under measured ones, and DD-PBE0's and HISS's are 8 to 9% over."], "members": [{"member": "In:Ga:Zn = 1:2:0, cooled at 10 K/ps", "note": "Over 8 of 8 sites, with a standard error of about 0.06.", "HSE06, relaxed": 0.78}, {"member": "In:Ga:Zn = 1:2:1, cooled at 10 K/ps", "note": "Over 8 of 8 sites, with a standard error of about 0.07.", "HSE06, relaxed": 0.55}]}, {"quantity": "the mean over sites of the correlation energy U, which is the second electron's level less the first's, in eV", "methods_and_checks": ["Plane-wave PAW DFT in our DFT code, in periodic amorphous cells of about 72 metal atoms that a learned potential quenched and r²SCAN relaxed. r²SCAN found the structures, and the hybrids are single points there. DD-PBE0 has 1/ε∞ of exact exchange, and HISS is a double range-separated hybrid. Each site is an O that was chosen for having the largest share of its cell's highest filled level in r²SCAN. \"HSE06, relaxed\" is no single point, but has each structure converged again in HSE06. At each charge DFT relaxed starting structures about the site. Where a first round of those gave a form of the wanted sort, with an even number of electrons, a learned potential proposed more. The lowest form of that sort was taken, which needn't be the lowest in the cell. Where hops were searched, it then settled, step by step, into any lower minimum that it reaches with its charge kept, either over less than 0.2 eV or, if that minimum is no hop away, by a way no higher than its lowest hop. The film wasn't annealed about it. No atom comes or goes, and charge 0 is the perfect film. At +2 two O are bonded, as a peroxide. The first starts lay within about 3.5 Å of the chosen O, and were followed wherever they relaxed to. At +1 one hole is trapped, within 4.2 Å of the chosen O, and may lie on other atoms. A single hole counts as trapped if two atoms have at least 0.45 of its spin in r²SCAN, by Hirshfeld's moments. r²SCAN tends to spread a hole, and to distort the film too little about it. It may find none where a hybrid would, and the hybrids' single points may bind one too weakly. That, or a missed form, would make the correlation energy U too low. So a hole was also relaxed in HSE06 directly, with the metals pushed back from one O near the defect, and the spin set there. It began from r²SCAN's lowest minimum, or from the form with no hole, and r²SCAN's starts may include its result. In \"HSE06, relaxed\", levels and comparisons between sites take the lower of the two forms, unless that hole went over 4.2 Å away. Where it's over 0.1 eV the lower, those comparisons leave out the other methods' values that involve this charge, as a film's means always do. They leave out those values in every method where HSE06's hole didn't stay at the defect, and r²SCAN's lies over 0.2 eV above one that spread or went elsewhere. A formation energy has the Fermi level at the same method's conduction edge and has Kumagai and Oba's correction for a charge's images. A level (q/q′) is the Fermi level at which those charges' lowest forms tie. Unless they say otherwise, levels are counted from the same method's conduction edge in the perfect cell, with its atoms at rest, so a positive one is in the band. The valence edge is that cell's highest filled level, and a level under it means that the holes would rather be in the band. Two charges' forms may lie at different places, and what is calculated from both then includes the energy of that move. A site that has no such form, as one that traps nothing, has no value. Two sites that lead to one form count once. The methods share their sites, so they can agree on a difference that is only the sites' scatter. At 30 sites of ten such defects in three compositions, r²SCAN's search was repeated with up to twice the starts and other random shakes. Of their 55 forms, 51 kept their energy within 0.05 eV. The other four differed by 0.3 to 0.5 eV (20 to 35% of r²SCAN's mean gap), two each way, so a search can miss a lower form. In cells four times as large, relaxed again in r²SCAN at the lower cutoff and with no new search, 55 formation energies moved by 0.13 eV, and 39 levels by 0.12 (root mean squares; both about 9% of that gap). Those of charged added O, of two holes and of two trapped electrons moved by up to 0.5. One lone hole spread further there. At the same structures, 16 r²SCAN levels differed in VASP by 0.04 eV, and 47 formation energies by 0.08 (root mean squares; 3 and 6% of that gap). From each method's conduction edge, 27 two-electron levels of added O, and of N, F or Cl in an O's place, lay on average 0.60 eV higher in r²SCAN than in the RPA with G₀W₀'s edge, and 0.42 higher in HSE06 (20 and 14% of G₀W₀'s gap). DD-PBE0's and HISS's differed from the RPA's by 2 and 4% of it (root mean squares). No energy or level of this defect in an amorphous film was compared with a measurement, so those and their trends with composition are unchecked. We found no sound measured energy of a peroxide of In, Ga or Zn. In crystals, the enthalpies of making Li₂O₂, SrO₂ and BaO₂ from their metals' oxides and O₂ were compared with measured ones, at 298 K and with r²SCAN's harmonic modes. HSE06's were too high by 0.29 eV for each added O (a root mean square; 49% of their size), which misses our bar of 0.2 eV, DD-PBE0's by 49%, HISS's by 41% and r²SCAN's by 27%. HSE06's changes between metals were off by 17% of the measured changes, within our bar of 50%. In crystalline β-Ga₂O₃ a spin resonance is put down to a hole that traps itself on one O, though that is disputed. r²SCAN's search found none there, which is a miss. HSE06's direct relaxation was added after that, and so doesn't count, but traps one, with its level 0.14 eV (3% of the gap) over the valence edge. HSE06's gap of amorphous InGaZnO₄ is 21% under measured ones, and DD-PBE0's and HISS's are 8 to 9% over."], "members": [{"member": "In:Ga:Zn = 1:2:0, cooled at 10 K/ps", "note": "Over 8 of 8 sites, with a standard error of about 0.08.", "HSE06, relaxed": -0.79}, {"member": "In:Ga:Zn = 1:2:1, cooled at 10 K/ps", "note": "Over 8 of 8 sites, with a standard error of about 0.09.", "HSE06, relaxed": -0.8}]}, {"quantity": "the mean over sites of the formation energy at charge +2, in eV", "methods_and_checks": ["Plane-wave PAW DFT in our DFT code, in periodic amorphous cells of about 72 metal atoms that a learned potential quenched and r²SCAN relaxed. r²SCAN found the structures, and the hybrids are single points there. DD-PBE0 has 1/ε∞ of exact exchange, and HISS is a double range-separated hybrid. Each site is an O that was chosen for having the largest share of its cell's highest filled level in r²SCAN. \"HSE06, relaxed\" is no single point, but has each structure converged again in HSE06. At each charge DFT relaxed starting structures about the site. Where a first round of those gave a form of the wanted sort, with an even number of electrons, a learned potential proposed more. The lowest form of that sort was taken, which needn't be the lowest in the cell. Where hops were searched, it then settled, step by step, into any lower minimum that it reaches with its charge kept, either over less than 0.2 eV or, if that minimum is no hop away, by a way no higher than its lowest hop. The film wasn't annealed about it. No atom comes or goes, and charge 0 is the perfect film. At +2 two O are bonded, as a peroxide. The first starts lay within about 3.5 Å of the chosen O, and were followed wherever they relaxed to. At +1 one hole is trapped, within 4.2 Å of the chosen O, and may lie on other atoms. A single hole counts as trapped if two atoms have at least 0.45 of its spin in r²SCAN, by Hirshfeld's moments. r²SCAN tends to spread a hole, and to distort the film too little about it. It may find none where a hybrid would, and the hybrids' single points may bind one too weakly. That, or a missed form, would make the correlation energy U too low. So a hole was also relaxed in HSE06 directly, with the metals pushed back from one O near the defect, and the spin set there. It began from r²SCAN's lowest minimum, or from the form with no hole, and r²SCAN's starts may include its result. In \"HSE06, relaxed\", levels and comparisons between sites take the lower of the two forms, unless that hole went over 4.2 Å away. Where it's over 0.1 eV the lower, those comparisons leave out the other methods' values that involve this charge, as a film's means always do. They leave out those values in every method where HSE06's hole didn't stay at the defect, and r²SCAN's lies over 0.2 eV above one that spread or went elsewhere. A formation energy has the Fermi level at the same method's conduction edge and has Kumagai and Oba's correction for a charge's images. A level (q/q′) is the Fermi level at which those charges' lowest forms tie. Unless they say otherwise, levels are counted from the same method's conduction edge in the perfect cell, with its atoms at rest, so a positive one is in the band. The valence edge is that cell's highest filled level, and a level under it means that the holes would rather be in the band. Two charges' forms may lie at different places, and what is calculated from both then includes the energy of that move. A site that has no such form, as one that traps nothing, has no value. Two sites that lead to one form count once. The methods share their sites, so they can agree on a difference that is only the sites' scatter. At 30 sites of ten such defects in three compositions, r²SCAN's search was repeated with up to twice the starts and other random shakes. Of their 55 forms, 51 kept their energy within 0.05 eV. The other four differed by 0.3 to 0.5 eV (20 to 35% of r²SCAN's mean gap), two each way, so a search can miss a lower form. In cells four times as large, relaxed again in r²SCAN at the lower cutoff and with no new search, 55 formation energies moved by 0.13 eV, and 39 levels by 0.12 (root mean squares; both about 9% of that gap). Those of charged added O, of two holes and of two trapped electrons moved by up to 0.5. One lone hole spread further there. At the same structures, 16 r²SCAN levels differed in VASP by 0.04 eV, and 47 formation energies by 0.08 (root mean squares; 3 and 6% of that gap). From each method's conduction edge, 27 two-electron levels of added O, and of N, F or Cl in an O's place, lay on average 0.60 eV higher in r²SCAN than in the RPA with G₀W₀'s edge, and 0.42 higher in HSE06 (20 and 14% of G₀W₀'s gap). DD-PBE0's and HISS's differed from the RPA's by 2 and 4% of it (root mean squares). No energy or level of this defect in an amorphous film was compared with a measurement, so those and their trends with composition are unchecked. We found no sound measured energy of a peroxide of In, Ga or Zn. In crystals, the enthalpies of making Li₂O₂, SrO₂ and BaO₂ from their metals' oxides and O₂ were compared with measured ones, at 298 K and with r²SCAN's harmonic modes. HSE06's were too high by 0.29 eV for each added O (a root mean square; 49% of their size), which misses our bar of 0.2 eV, DD-PBE0's by 49%, HISS's by 41% and r²SCAN's by 27%. HSE06's changes between metals were off by 17% of the measured changes, within our bar of 50%. In crystalline β-Ga₂O₃ a spin resonance is put down to a hole that traps itself on one O, though that is disputed. r²SCAN's search found none there, which is a miss. HSE06's direct relaxation was added after that, and so doesn't count, but traps one, with its level 0.14 eV (3% of the gap) over the valence edge. HSE06's gap of amorphous InGaZnO₄ is 21% under measured ones, and DD-PBE0's and HISS's are 8 to 9% over."], "members": [{"member": "In:Ga:Zn = 1:2:0, cooled at 10 K/ps", "note": "Over 8 of 8 sites, with a standard error of about 0.14.", "r²SCAN": 3.17, "HSE06": 3.54, "DD-PBE0": 4.44, "HISS": 4.46, "HSE06, relaxed": 3.58}, {"member": "In:Ga:Zn = 1:2:1, cooled at 10 K/ps", "note": "Over 8 of 8 sites, with a standard error of about 0.16.", "r²SCAN": 3.19, "HSE06": 3.6, "DD-PBE0": 4.54, "HISS": 4.56, "HSE06, relaxed": 3.65}], "agreement": {"margin": 0.23, "all methods": {"on_each_member's_sign": {"agree": 2, "disagree": 0}, "on_each_pair's_order": {"agree": 0, "disagree": 0, "too_close_to_tell": 1}}, "HSE06 against r²SCAN": {"on_each_member's_sign": {"agree": 2, "disagree": 0}, "on_each_pair's_order": {"agree": 0, "disagree": 0, "too_close_to_tell": 1}, "mean_difference": 0.39, "mean_absolute_difference_as_percent_of_the_mean_size": 12.3, "mean_absolute_difference_in_changes_between_members_as_percent_of_their_mean_size": null}, "DD-PBE0 against r²SCAN": {"on_each_member's_sign": {"agree": 2, "disagree": 0}, "on_each_pair's_order": {"agree": 0, "disagree": 0, "too_close_to_tell": 1}, "mean_difference": 1.31, "mean_absolute_difference_as_percent_of_the_mean_size": 41.2, "mean_absolute_difference_in_changes_between_members_as_percent_of_their_mean_size": null}, "HISS against r²SCAN": {"on_each_member's_sign": {"agree": 2, "disagree": 0}, "on_each_pair's_order": {"agree": 0, "disagree": 0, "too_close_to_tell": 1}, "mean_difference": 1.33, "mean_absolute_difference_as_percent_of_the_mean_size": 41.8, "mean_absolute_difference_in_changes_between_members_as_percent_of_their_mean_size": null}, "HSE06, relaxed against r²SCAN": {"on_each_member's_sign": {"agree": 2, "disagree": 0}, "on_each_pair's_order": {"agree": 0, "disagree": 0, "too_close_to_tell": 1}, "mean_difference": 0.435, "mean_absolute_difference_as_percent_of_the_mean_size": 13.7, "mean_absolute_difference_in_changes_between_members_as_percent_of_their_mean_size": null}}}, {"quantity": "the mean over sites of the formation energy at charge +1, in eV", "methods_and_checks": ["Plane-wave PAW DFT in our DFT code, in periodic amorphous cells of about 72 metal atoms that a learned potential quenched and r²SCAN relaxed. r²SCAN found the structures, and the hybrids are single points there. DD-PBE0 has 1/ε∞ of exact exchange, and HISS is a double range-separated hybrid. Each site is an O that was chosen for having the largest share of its cell's highest filled level in r²SCAN. \"HSE06, relaxed\" is no single point, but has each structure converged again in HSE06. At each charge DFT relaxed starting structures about the site. Where a first round of those gave a form of the wanted sort, with an even number of electrons, a learned potential proposed more. The lowest form of that sort was taken, which needn't be the lowest in the cell. Where hops were searched, it then settled, step by step, into any lower minimum that it reaches with its charge kept, either over less than 0.2 eV or, if that minimum is no hop away, by a way no higher than its lowest hop. The film wasn't annealed about it. No atom comes or goes, and charge 0 is the perfect film. At +2 two O are bonded, as a peroxide. The first starts lay within about 3.5 Å of the chosen O, and were followed wherever they relaxed to. At +1 one hole is trapped, within 4.2 Å of the chosen O, and may lie on other atoms. A single hole counts as trapped if two atoms have at least 0.45 of its spin in r²SCAN, by Hirshfeld's moments. r²SCAN tends to spread a hole, and to distort the film too little about it. It may find none where a hybrid would, and the hybrids' single points may bind one too weakly. That, or a missed form, would make the correlation energy U too low. So a hole was also relaxed in HSE06 directly, with the metals pushed back from one O near the defect, and the spin set there. It began from r²SCAN's lowest minimum, or from the form with no hole, and r²SCAN's starts may include its result. In \"HSE06, relaxed\", levels and comparisons between sites take the lower of the two forms, unless that hole went over 4.2 Å away. Where it's over 0.1 eV the lower, those comparisons leave out the other methods' values that involve this charge, as a film's means always do. They leave out those values in every method where HSE06's hole didn't stay at the defect, and r²SCAN's lies over 0.2 eV above one that spread or went elsewhere. A formation energy has the Fermi level at the same method's conduction edge and has Kumagai and Oba's correction for a charge's images. A level (q/q′) is the Fermi level at which those charges' lowest forms tie. Unless they say otherwise, levels are counted from the same method's conduction edge in the perfect cell, with its atoms at rest, so a positive one is in the band. The valence edge is that cell's highest filled level, and a level under it means that the holes would rather be in the band. Two charges' forms may lie at different places, and what is calculated from both then includes the energy of that move. A site that has no such form, as one that traps nothing, has no value. Two sites that lead to one form count once. The methods share their sites, so they can agree on a difference that is only the sites' scatter. At 30 sites of ten such defects in three compositions, r²SCAN's search was repeated with up to twice the starts and other random shakes. Of their 55 forms, 51 kept their energy within 0.05 eV. The other four differed by 0.3 to 0.5 eV (20 to 35% of r²SCAN's mean gap), two each way, so a search can miss a lower form. In cells four times as large, relaxed again in r²SCAN at the lower cutoff and with no new search, 55 formation energies moved by 0.13 eV, and 39 levels by 0.12 (root mean squares; both about 9% of that gap). Those of charged added O, of two holes and of two trapped electrons moved by up to 0.5. One lone hole spread further there. At the same structures, 16 r²SCAN levels differed in VASP by 0.04 eV, and 47 formation energies by 0.08 (root mean squares; 3 and 6% of that gap). From each method's conduction edge, 27 two-electron levels of added O, and of N, F or Cl in an O's place, lay on average 0.60 eV higher in r²SCAN than in the RPA with G₀W₀'s edge, and 0.42 higher in HSE06 (20 and 14% of G₀W₀'s gap). DD-PBE0's and HISS's differed from the RPA's by 2 and 4% of it (root mean squares). No energy or level of this defect in an amorphous film was compared with a measurement, so those and their trends with composition are unchecked. We found no sound measured energy of a peroxide of In, Ga or Zn. In crystals, the enthalpies of making Li₂O₂, SrO₂ and BaO₂ from their metals' oxides and O₂ were compared with measured ones, at 298 K and with r²SCAN's harmonic modes. HSE06's were too high by 0.29 eV for each added O (a root mean square; 49% of their size), which misses our bar of 0.2 eV, DD-PBE0's by 49%, HISS's by 41% and r²SCAN's by 27%. HSE06's changes between metals were off by 17% of the measured changes, within our bar of 50%. In crystalline β-Ga₂O₃ a spin resonance is put down to a hole that traps itself on one O, though that is disputed. r²SCAN's search found none there, which is a miss. HSE06's direct relaxation was added after that, and so doesn't count, but traps one, with its level 0.14 eV (3% of the gap) over the valence edge. HSE06's gap of amorphous InGaZnO₄ is 21% under measured ones, and DD-PBE0's and HISS's are 8 to 9% over."], "members": [{"member": "In:Ga:Zn = 1:2:0, cooled at 10 K/ps", "note": "Over 8 of 8 sites, with a standard error of about 0.08.", "HSE06, relaxed": 2.19}, {"member": "In:Ga:Zn = 1:2:1, cooled at 10 K/ps", "note": "Over 8 of 8 sites, with a standard error of about 0.09.", "HSE06, relaxed": 2.22}]}]}